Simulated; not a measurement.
{"formula": "YRuP", "space_group": "P-62m", "property": "electric field gradients and quadrupole couplings", "method": {"name": "r²SCAN", "program": "dft", "known_error": "In our tests on 74 crystals, 83 quadrupole couplings of various elements lay typically 10% from the measured ones, and within 25% four times in five, though small ones can be far off."}, "notes": ["The gradients are for atoms at rest. Vzz is the tensor's principal value of largest size. A coupling is the size of eQVzz/h, for the isotope's tabulated quadrupole moment Q (Stone, IAEA, INDC(NDS)-0833, 2021). A site's number counts its element's sites in the structure's order."], "caution": "Some of these results are doubtful; see the notes after them.", "structure": {"cell": {"a": 6.844, "c": 3.769}, "sites": [["Y", "3f", 0.4078, 0, 0], ["Ru", "3g", 0.7659, 0, 0.5], ["P", "1a", 0, 0, 0], ["P", "2d", "1/3", "2/3", 0.5]], "relaxed_in": "r²SCAN", "starting_structure": "a guess, made by putting other elements into another crystal's structure, and relaxing or resizing it with learned potentials"}, "values": {"sites": {"Y": {"Vzz_1e21_V_per_m2": 1.73, "asymmetry": 0.41}, "Ru": {"Vzz_1e21_V_per_m2": 0.56, "asymmetry": 0.56, "Vzz_axis": "at right angles to c", "isotope": "101Ru", "quadrupole_coupling_size_MHz": 6.23, "highest_NQR_line_MHz": 1.77}, "P1": {"Vzz_1e21_V_per_m2": null}, "P2": {"Vzz_1e21_V_per_m2": -5.56, "asymmetry": 0.0}}}, "ground_state": {"method": "r²SCAN", "program": "dft", "energy_above_hull_meV_per_atom": 66, "magnetic_order": "none"}, "notes_on_the_results": {"notes": ["In 10²¹ V/m², Vzz comes out as −0.14 (asymmetry 0.00) at P1. That isn't given as a value, since it changes much with the k-points.", "At Ru, a coarser mesh of k-points changes the gradient by 17%.", "By Löwdin's projections, Ru's d orbitals hold 7.48 electrons, and dxy + dx²−y² − (dxz + dyz)/2 − dz² is +0.19, with z along the axis of Vzz. These counts move charge from anions to cations, so they compare only between sites with like neighbours, and to about 0.03 electron. A positive imbalance makes Vzz more positive, but uneven p orbitals, which aren't counted, often outweigh it.", "At Y and P2, a coarser mesh of k-points may change the gradient by up to a quarter, or by 0.04 × 10²¹ V/m² where it is small."]}, "run_times": {"this_property": ["r²SCAN single point with electric field gradients (9 atoms, 3,168 k-points): 18 s on 16 vCPUs (AMD EPYC).", "r²SCAN single point with electric field gradients (9 atoms, 1,700 k-points): 30 s on 4 vCPUs (AMD EPYC).", "r²SCAN single point (9 atoms, 832 k-points): 23 s on 4 vCPUs (AMD EPYC).", "Together these used 8.3 vCPU-minutes."]}}